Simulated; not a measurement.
{"formula": "AgF", "space_group": "Fm-3m", "property": "the optical frequencies, with the atoms that move in each", "method": {"name": "lattice dynamics at Γ, starting from the crystal as relaxed in SCAN", "program": "VASP 6.6.1", "run_in": "SCAN", "as_run": ["VASP calculated the vibrations at Γ from displacements in SCAN, for the relaxed crystal."], "in_general": "The harmonic frequencies at the zone centre of the primitive cell are calculated in the ground state's own method and magnetic order, for a metal or an insulator. They leave out the longitudinal shift, anharmonicity and the rest of the zone, so they can't show that a crystal is stable. Against 15 or more crystals' measurements, r²SCAN's and HSE06's highest frequency was typically 2 or 3% off, more if soft. Our DFT code gives the force constants, or VASP the forces on displaced atoms, from which our own scripts take them. The scripts impose the crystal's symmetry and the acoustic sum rule, and find the modes."}, "notes": ["VASP calculated the vibrations at Γ from displacements in SCAN, for the relaxed crystal."], "structure": {"cell": {"a": 4.905}, "sites": [["Ag", "4a", 0, 0, 0], ["F", "4b", 0.5, 0.5, 0.5]], "relaxed_in": "SCAN", "starting_structure": "a measured one from the Crystallography Open Database"}, "values": {"lowest_optical_vibration_at_Γ_in_cm⁻¹": 192, "highest_vibration_at_Γ_without_the_longitudinal_shift_in_cm⁻¹": 192}, "notes_on_the_results": {"notes": ["Optical vibrations at Γ in cm⁻¹: 192 (×3). Its kinetic energy is 85% F and 15% Ag.", "Each element's frequency in cm⁻¹, if one of its atoms moved in every primitive cell, all in step, with the other atoms held, as a root mean square over sites and directions: Ag 74 and F 177. That leaves out the forces between an atom and its own copies, the nearest 3.5 Å away, so an atom that moved alone could be far faster. The root mean square of all the frequencies at Γ, with the three acoustic ones as zero, is 136 cm⁻¹."]}, "run_times": {"this_calculation": ["VASP, SCAN forces in one displaced cell for Γ phonons, 4 runs (2 atoms, 19×19×19 k-mesh): 55 to 76 s each on 16 vCPUs, summing to 4.3 min."]}}